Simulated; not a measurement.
{"formula": "C", "space_group": "P6_3/mmc", "property": "Seebeck coefficient against doping and temperature", "of": {"carriers": "electrons"}, "method": {"name": "Boltzmann equation at a constant relaxation time, on HSE06's bands with spin–orbit coupling, as our own script fitted them to its levels and r²SCAN's", "program": "The DFT code and BoltzTraP2 26.3.1", "known_error": "In our tests on five undoped semimetals at 300 K, it had the wrong sign in two, and missed the measured coefficients by 8 to 79 μV/K, while it gave another, Fe₂VAl, a false gap of about 1 eV. In our tests on 16 doped crystals with gaps under 1 eV in r²SCAN, it missed 66 measured coefficients by 20 μV/K in the median, and nine in ten by under 70."}, "notes": ["BoltzTraP2 interpolated the bands from 174 k-points that symmetry leaves distinct, and misses further points near the edges by about 24 meV.", "Each mass is that of one parabolic band with as many electrons and the same conductivity or Seebeck coefficient. Those are of the electrons alone, and count the undoped crystal's own among them.", "While one sign of carrier conducts, the coefficient depends on how the relaxation time changes with energy, and not on its length. The second set of values has scattering in proportion to the density of states, which in doped crystals missed measurements by more, nearly always falling short, and sometimes had the wrong sign. Among undoped semimetals it had the measured sign in CoSi, NbP, NbAs and TaAs, but on r²SCAN's bands not in Fe₂VAl.", "Doping only moves the Fermi level in the static crystal's bands, which is crude at 10²¹ per cm³. Phonon drag and polarons are left out, and whether the crystal can be so doped or so heated isn't calculated."], "caution": "Some of these results are doubtful; see the notes after them.", "values": {"seebeck_coefficient_microvolt_per_K": null}, "structure": {"cell": {"a": 2.455, "c": 6.679}, "sites": [["C", "2b", 0, 0, 0.25], ["C", "2c", "1/3", "2/3", 0.25]], "relaxed_in": "r²SCAN+rVV10", "starting_structure": "a measured one from the Crystallography Open Database"}, "ground_state": {"method": "r²SCAN+rVV10", "program": "dft", "energy_above_hull_meV_per_atom": 0, "magnetic_order": "none"}, "notes_on_the_results": {"notes": ["The interpolation misses further points near the edges by about 24 meV, which is more than our check allows. So the figures are only a guide, and aren't counted as this crystal's values.", "The bands are r²SCAN's, corrected by a fit to HSE06's own levels at 72 k-points. Near the edges the fit misses a point that is left out of it by about 1 meV, on average.", "The bands have an overlap of 0.04 eV, against an overlap of 0.04 eV in r²SCAN with spin–orbit coupling. A narrow gap or an overlap can change much with the method, and these results with it.", "Within 0.3 eV of their bottom, the conduction bands have minima at K (2 valleys). Valleys with a barrier of under 15 meV between them count as one.", "If the real crystal has a gap, even HSE06 may leave it too narrow or closed, since the structure was relaxed without one, which can move the bonds that set it.", "The undoped crystal's own electrons and holes change the coefficient by 10 μV/K or more up to 10¹⁹ per cm³ at 300 K, up to 10²⁰ at 600 K and up to 10²⁰ at 900 K, and the second set's often at heavier doping and lower temperature too. Those values hang on the overlap, and on giving electrons and holes the same relaxation time.", "The undoped values hang on the overlap, and the coefficient above all on the assumption that electrons and holes have the same relaxation time.", "A null Seebeck coefficient at one doping is where the Fermi level would lie over 0.5 eV beyond the overlap, which wasn't calculated.", "The values without an axis are for grains of all orientations side by side. It can conduct under 5% as well along c as it does at best, so the coefficient there is of little use, and a few carriers of the other sign can set it.", "The highest power factor is sought among the dopings of 10¹⁷ to 10²¹ per cm³ that give the coefficient the carriers' own sign, and leave the Fermi level within 0.5 eV of the overlap. At 300, 600 and 900 K its coefficient is under 100 μV/K in size, so the carriers' own conduction of heat would leave a poor thermoelectric.", "The remaining notes are on the crystal's structure and ground state.", "The ground state's bands, in r²SCAN+rVV10, touch or overlap only slightly, and that functional can close a real gap."]}, "run_times": {"this_property": ["r²SCAN single point, 2 runs (4 atoms): 1 s (324 k-points) and 3 s (7,290 k-points) on 4 vCPUs (Intel Xeon).", "r²SCAN single point with band energies, 4 runs (4 atoms, 1,536 k-points): from 2 s (bands at 20 k-points) to 6 s (bands at 1,314 k-points) on 4 vCPUs (Intel Xeon), summing to 13 s.", "r²SCAN+SOC single point with band energies, 5 runs (4 atoms, 1,734 k-points): from 8 s (bands at 30 k-points) to 11 s (bands at 37 k-points) on 4 vCPUs (Intel Xeon), summing to 46 s.", "Gaussian-process model of a hybrid's correction to the bands, 3 runs: 1 to 2 s each on 4 vCPUs (AMD EPYC), summing to 5 s.", "HSE06+SOC single point with band energies, 2 runs (4 atoms, 243 k-points, light settings): 52 s (bands at 20 k-points) and 79 s (bands at 28 k-points) on 16 vCPUs (Intel Xeon).", "BoltzTraP2, band interpolation and Boltzmann transport (4 atoms, 4 bands, 174 irreducible k-points): 73 s on 4 vCPUs (AMD EPYC).", "BoltzTraP2, band interpolation and search for valleys (4 atoms, 4 bands, 174 irreducible k-points): 64 s on 4 vCPUs (AMD EPYC).", "Together these used 49 vCPU-minutes."]}}